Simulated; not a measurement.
{"formula": "FeNi5", "space_group": "C2/m", "property": "electric field gradients and quadrupole couplings", "method": {"name": "r²SCAN", "program": "our DFT code", "known_error": "In our tests on 74 crystals, none a known magnet or with a U, 83 quadrupole couplings lay typically 10% from the measured ones, but small ones can be far off, and in four salts with nearly degenerate d orbitals Fe's Mössbauer splittings were mostly 1.6 to 3 times too large."}, "notes": ["The gradients are for atoms at rest. Vzz is the tensor's principal value of largest size. A coupling is the size of eQVzz/h, for the isotope's tabulated quadrupole moment Q (Stone, IAEA, INDC(NDS)-0833, 2021). A site's number counts its element's sites in the structure's order.", "The gradients are those of the magnetic state, whose order, uneven filling of the orbitals or slight distortion can give a site a gradient or an asymmetry that the structure's symmetry forbids. Where it makes a site's atoms differ, the largest is given. An NQR line leaves out the hyperfine field of that order, which would split it.", "The remaining notes are on the crystal's structure and ground state.", "r²SCAN puts the magnetic metals Cr, Fe and Co too low in energy beside many of their compounds, so one that has been made can seem unstable, most of all where that element is among its competing phases.", "r²SCAN can give a metal moments that are too large, or that the real one lacks, and can choose the wrong order."], "caution": "Some of these results are doubtful; see the notes after them.", "values": {"sites": {"Fe": {"Vzz_1e21_V_per_m2": 1.38, "asymmetry": 0.17}, "Ni1": {"Vzz_1e21_V_per_m2": 0.92, "asymmetry": 0.27, "Vzz_axis": "at 33° to its shortest bond (to Ni)", "isotope": "61Ni", "quadrupole_coupling_size_MHz": 3.6, "highest_NQR_line_MHz": 1.82}, "Ni2": {"Vzz_1e21_V_per_m2": 1.48, "asymmetry": 0.83, "Vzz_axis": "at 41° to its shortest bond (to Ni)", "isotope": "61Ni", "quadrupole_coupling_size_MHz": 5.81, "highest_NQR_line_MHz": 3.22}, "Ni3": {"Vzz_1e21_V_per_m2": 0.65, "asymmetry": 0.16, "Vzz_axis": "at 33° to its shortest bond (to Ni)", "isotope": "61Ni", "quadrupole_coupling_size_MHz": 2.53, "highest_NQR_line_MHz": 1.27}}}, "structure": {"cell": {"a": 4.278, "b": 7.452, "c": 4.275, "beta": 109.16}, "sites": [["Fe", "2a", 0, 0, 0], ["Ni", "2d", 0, 0.5, 0.5], ["Ni", "4g", 0, 0.3342, 0], ["Ni", "4h", 0, 0.1685, 0.5]], "relaxed_in": "r²SCAN", "starting_structure": "a calculated one from the Alexandria database"}, "ground_state": {"method": "r²SCAN", "program": "our DFT code", "energy_above_hull_meV_per_atom": 30, "magnetic_order": "ferromagnetic"}, "notes_on_the_results": {"notes": ["By Löwdin's projections, Ni1's d orbitals hold 8.80 electrons, and dxy + dx²−y² − (dxz + dyz)/2 − dz² is +0.03, with z along the axis of Vzz; Ni2's d orbitals hold 8.83 electrons, and dxy + dx²−y² − (dxz + dyz)/2 − dz² is +0.04, with z along the axis of Vzz; Ni3's d orbitals hold 8.81 electrons, and dxy + dx²−y² − (dxz + dyz)/2 − dz² is +0.02, with z along the axis of Vzz. These counts move charge from anions to cations, so they compare only between sites with like neighbours, and to about 0.03 electron. A positive imbalance makes Vzz more positive, but uneven p orbitals, which aren't counted, often outweigh it.", "The gradient at Ni1, Ni2 and Ni3 is less sure than the known error says. In our repeats of gradients over 0.3 × 10²¹ V/m² that passed our other checks, our DFT code's and VASP's sizes differed by over a quarter at 17 of 48 sites of Ni and 12 of 44 of Ir, against 4% of all others.", "At Fe, a coarser mesh of k-points may change the gradient by up to a quarter, or by 0.04 × 10²¹ V/m² where it is small.", "Where the asymmetry is near 1, Vzz's sign and axis say little.", "The remaining notes are on the crystal's structure and ground state.", "Another structure of this formula, one from Alexandria in space group Cmmm, lies 28 meV per atom below the crystal."]}, "run_times": {"this_property": ["Our DFT code, r²SCAN single point with electric field gradients, 2 runs (6 atoms, spin-polarised): 2.0 min (3,000 k-points) and 5.8 min (19×19×19 k-mesh) on 16 vCPUs.", "Our DFT code, r²SCAN single point (6 atoms, 1,584 k-points, spin-polarised): 56 s on 16 vCPUs (AMD EPYC).", "Together these used 2.3 vCPU-hours."]}}